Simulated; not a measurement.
{"formula": "CsLuCuTe3", "space_group": "P2_1/m", "property": "relaxed structure and formation energy", "method": {"name": "r²SCAN+rVV10", "program": "dft"}, "notes": ["A learned potential took the relaxation's first steps, and DFT finished it. No distortion of lower symmetry was looked for, except any that an order of spins or orbitals brings, so the crystal may be unstable against one.", "The values with spin–orbit coupling rest on a further run, with no atom moved. All the others leave it out.", "The hull is built from a list of measured and predicted phases of these elements, in the same method. Most of those were relaxed by a learned potential and then loosely by DFT, which in a few left the potential's cell as it was.", "In our tests the cohesive energies of 22 transition metals missed by 0.4 eV per atom on average, and a compound carries its elements' errors in proportion.", "The states at the Fermi level are averaged over about 0.1 eV.", "A label such as Te1 counts that element's sites, in the structure's order.", "The formation energy is relative to bcc Cs, hcp Lu (ferromagnetic in r²SCAN+rVV10, unlike the real metal; the moments lower that metal by about 25 meV per Lu atom), fcc Cu and trigonal Te.", "Our list of phases has no other structure of this formula, so none was compared."], "values": {"formation_energy_eV_per_atom": -1.055, "energy_above_hull_meV_per_atom": 26, "cohesive_energy_eV_per_atom": 3.89, "band_gap_eV": 0.0, "states_at_fermi_level_per_eV_per_atom": 0.4, "unenhanced_sommerfeld_coefficient_mJ_per_K2_per_mol_of_atoms": 0.93, "density_g_per_cm3": 6.06, "volume_Å3_per_atom": 34.45, "magnetic_order": "none", "formation_energy_with_spin_orbit_eV_per_atom": -1.056, "band_gap_with_spin_orbit_eV": 0.0, "states_at_fermi_level_with_spin_orbit_per_eV_per_atom": 0.39, "dimensions_of_bonding": 3, "is_polar": false, "nearest_neighbours_Å": {"Cu–Te": 2.6, "Lu–Te": 2.98, "Cs–Te": 3.78}, "neighbours": {"Cs": "7 Te (2 at 3.78, 2 at 3.81 and 3 at 3.83 Å)", "Lu": "6 Te at 2.98 to 3.03 Å [LuTe₆ octahedron, angles 83 to 93°]", "Cu": "4 Te (2 at 2.60 and 2 at 2.62 Å) and 2 Cu at 2.86 Å [CuTe₄ tetrahedron, angles 101 to 114°]", "Te1": "1 Cu at 2.60 Å, 2 Lu at 2.98 Å and 3 Cs (2 at 3.81 and 1 at 3.83 Å)", "Te2": "3 Lu (1 at 2.99 and 2 at 3.01 Å) and 2 Cs at 3.78 Å", "Te3": "3 Cu (1 at 2.60 and 2 at 2.62 Å), 1 Lu at 3.03 Å and 2 Cs at 3.83 Å"}, "shortest_distances_of_other_pairs_Å": {"Lu–Cu": 3.5}, "lowest_mixture_of_other_formulas": [{"formula": "CsCu3Te3", "space_group": "Pm-3n", "share_of_atoms": 0.389, "formation_energy_eV_per_atom": -0.407, "structure_is_from": "Alexandria"}, {"formula": "CsLu3Te5", "space_group": "Pnma", "share_of_atoms": 0.312, "formation_energy_eV_per_atom": -1.582, "structure_is_by_analogy": true}, {"formula": "CsLuTe2", "space_group": "P6_3/mmc", "share_of_atoms": 0.25, "formation_energy_eV_per_atom": -1.578, "structure_is_by_analogy": true}, {"formula": "Cs2Te5", "space_group": "Cmcm", "share_of_atoms": 0.049, "formation_energy_eV_per_atom": -0.686, "structure_is_from": "the Materials Project"}], "energy_above_that_mixture_meV_per_atom": 26}, "structure": {"cell": {"a": 10.393, "b": 4.169, "c": 10.615, "beta": 116}, "sites": [["Cs", "2e", 0.2208, 0.25, 0.2463], ["Lu", "2e", 0.6776, 0.25, 0.1449], ["Cu", "2e", 0.0796, 0.25, 0.5939], ["Te", "2e", 0.1171, 0.25, 0.8531], ["Te", "2e", 0.5199, 0.25, 0.8319], ["Te", "2e", 0.8021, 0.25, 0.4616]], "relaxed_in": "r²SCAN+rVV10", "before_relaxation": {"source": "a calculated one from the Open Quantum Materials Database", "space_group": "P2_1/m", "cell": {"a": 10.467, "b": 4.226, "c": 10.771, "beta": 116.2}, "sites": [["Cs", "2e", 0.2193, 0.25, 0.2499], ["Lu", "2e", 0.6769, 0.25, 0.1441], ["Cu", "2e", 0.0815, 0.25, 0.5996], ["Te", "2e", 0.1207, 0.25, 0.8575], ["Te", "2e", 0.5208, 0.25, 0.833], ["Te", "2e", 0.8021, 0.25, 0.4584]]}}, "notes_on_the_results": {"notes": ["Through its 6 Te, Lu shares edges with 4 Lu and 2 Cu, and a corner with 1 Cu. Through its 4 Te, Cu shares edges with 2 Lu and 2 Cu, and corners with 1 Lu and 2 Cu (Cu–Te–Cu 106°). That count leaves out Cs.", "No lower state came from starting with parallel or opposed spins. The first, coarse run had moments, which died in the relaxation."], "on_the_method": {"known_error": "On compounds with a large volume per atom in our tests, it missed measured formation enthalpies by 0.06 eV per atom and volumes by 1.7% on average. Its competing phases and elements may have used any of our builds. Put on one zero, their energies agreed within 0.13 meV per atom in nine of ten, but about one magnetic run in fifty ended in another state."}}, "run_times": {"relaxation_and_ground_state": ["The learned potential PET-MAD, first guess at the structure, which DFT may not use (12 atoms): 12 s on 4 vCPUs (Intel Xeon).", "r²SCAN+rVV10 single point (12 atoms, 24 k-points, spin-polarised): 47 s on 4 vCPUs (Intel Xeon).", "r²SCAN+rVV10 single point, 10 runs: from 4 s (12 atoms, 80 k-points, light settings) to 37 s (24 atoms, 42 k-points, spin-polarised, light settings) on 16 vCPUs, summing to 2.9 min.", "r²SCAN+rVV10 relaxation, 2 runs (12 atoms, 100 k-points, spin-polarised, 7 steps): 27 to 87 s each on 16 vCPUs.", "r²SCAN+rVV10 single point with band energies (12 atoms, 120 k-points, bands at 154 k-points): 15 s on 16 vCPUs (AMD EPYC).", "r²SCAN+rVV10 single point with density of states (12 atoms, 63 k-points, 504-point k-mesh for the density of states): 28 s on 16 vCPUs (Intel Xeon).", "r²SCAN+rVV10+SOC single point with density of states (12 atoms, 63 k-points, 504-point k-mesh for the density of states): 56 s on 16 vCPUs (AMD EPYC).", "Together these used 1.8 vCPU-hours."]}}